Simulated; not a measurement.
{"formula": "Nb3Fe8Ir", "space_group": "R3m", "property": "magnetic ground state among collinear orders", "method": {"name": "r²SCAN", "program": "dft", "known_error": "On metals of V to Ni other than oxides and halides in our tests, it told rightly whether a magnet has a net moment or is an antiferromagnet in 82 of 96, made strong magnets' net moments 14% too large on average, and gave moments to 13 of 22 that have no magnetic order. Its competing phases and elements may have used any of our builds. Put on one zero, their energies agreed within 0.13 meV per atom in nine of ten, but about one magnetic run in fifty ended in another state."}, "notes": ["The moments are spins alone, and a site's is that within a sphere whose radius is about 0.4 of its atom's shortest bond.", "A label such as Nb1 counts that element's sites, in the structure's order.", "The values with spin–orbit coupling rest on a further run, with no atom moved and the spins started along c. All the others leave it out.", "The polarisation is averaged over about 0.1 eV.", "Moments that are too large can reverse the polarisation's sign, as they do in iron.", "r²SCAN puts the magnetic metals Cr, Fe and Co too low in energy beside many of their compounds, so one that has been made can seem unstable, most of all where that element is among its competing phases.", "In our tests r²SCAN made most magnetic metals' net moments too large, a few by over half. A weak moment can be several times too large, and even a large one may not be real."], "caution": "Some of these results are doubtful; see the notes after them.", "values": {"magnetic_order": "ferrimagnetic", "kind_of_order_is_decided_in_this_method": true, "net_moment_μB_per_formula_unit": 18.03, "magnetisation_T": 1.32, "site_moments_μB": {"Nb1": -0.58, "Nb2": -0.35, "Nb3": -0.37, "Fe1": 2.6, "Fe2": 2.56, "Fe3": 2.49, "Fe4": 2.5, "Ir": 0.58}, "spin_polarisation_at_fermi_level_percent": 0, "with_spin_orbit": {"sizes_of_spin_moments_μB": {"Nb": {"from": 0.37, "to": 0.58}, "Fe": {"from": 2.48, "to": 2.59}, "Ir": 0.56}, "net_spin_moment_μB_per_formula_unit": 17.91}, "without_it_on_the_same_k_points": {"sizes_of_spin_moments_μB": {"Nb": {"from": 0.37, "to": 0.59}, "Fe": {"from": 2.49, "to": 2.59}, "Ir": 0.58}, "net_spin_moment_μB_per_formula_unit": 17.93}, "list_of_orders": [{"order": "parallel spins on Fe1, Fe2, Fe3 and Fe4 with Nb1 opposed", "energy_meV_per_magnetic_atom": 0}, {"order": "spins opposed in none of the Fe4–Fe4 pairs at 2.41 Å, none of the Fe1–Fe3 pairs at 2.41 Å, none of the Fe1–Fe4 pairs at 2.42 Å, all of the Fe2–Fe3 pairs at 2.42 Å and none of the Fe2–Fe4 pairs at 2.43 Å", "energy_meV_per_magnetic_atom": 27}, {"order": "spins opposed in none of the Fe4–Fe4 pairs at 2.41 Å, none of the Fe1–Fe3 pairs at 2.41 Å, none of the Fe1–Fe4 pairs at 2.42 Å, none of the Fe2–Fe3 pairs at 2.42 Å and all of the Fe2–Fe4 pairs at 2.43 Å", "energy_meV_per_magnetic_atom": 34}]}, "structure": {"cell": {"a": 4.824, "c": 23.741}, "sites": [["Nb", "3a", 0, 0, 0], ["Nb", "3a", 0, 0, 0.128], ["Nb", "3a", 0, 0, 0.5092], ["Fe", "3a", 0, 0, 0.3164], ["Fe", "3a", 0, 0, 0.8161], ["Fe", "9b", 0.166, 0.834, 0.3997], ["Fe", "9b", 0.1671, 0.8329, 0.8999], ["Ir", "3a", 0, 0, 0.6306]], "relaxed_in": "r²SCAN", "starting_structure": "a calculated one from the Open Quantum Materials Database"}, "ground_state": {"method": "r²SCAN", "program": "dft", "energy_above_hull_meV_per_atom": 83}, "notes_on_the_results": {"notes": ["By their coarse meshes of k-points, the list's energies can be several meV off.", "This is the lowest state found from 20 collinear starts. The list's distances and energies, per Fe, are from rougher runs with fewer k-points, on the structure relaxed from parallel spins. With the two compared states relaxed and with the full k-points, the best other state of short period whose large spins aren't parallel (spins opposed in 1/3 of the Fe4–Fe4 pairs at 2.41 Å, none of Fe1–Fe3 at 2.41 Å, 1/3 of Fe1–Fe4 at 2.42 Å, 1/3 of Fe2–Fe3 at 2.42 Å and none of Fe2–Fe4 at 2.43 Å) lies 58 meV per Fe higher. An order that turns over less often, as with two layers up and two down, or unevenly, as with one spin in four, lies closer to parallel spins, at +23 meV per Fe with the full k-points, but isn't counted as the best other state. At least one more order whose period is longer than the shortest in its direction lies closer too, and isn't counted either. The list leaves out further states, from +40 up."]}}